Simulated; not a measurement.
{"formula": "In5Sn2Bi5", "space_group": "C2/m", "property": "vacancy", "of": {"defect": "In vacancy", "charge": 0}, "method": {"name": "r²SCAN+rVV10 supercell, relaxed in a fixed cell", "program": "dft", "known_error": "In 25 pure metals the vacancy's energy was 0.3 eV from the measured one on average and up to 1.1 eV off; no alloy or metallic compound was checked, and of magnetic compounds only two oxides, whose O vacancies were 0.3 and 0.9 eV too high."}, "notes": ["An element's sites are numbered in the order in which the structure lists them.", "The values leave out spin–orbit coupling."], "caution": "The crystal's structure or ground state is in some doubt; see the notes after the results.", "structure": {"cell": {"a": 11.89, "b": 5.439, "c": 11.631, "beta": 113.09}, "sites": [["In", "2a", 0, 0, 0], ["In", "4i", 0.221, 0, 0.5503], ["In", "4i", 0.2405, 0, 0.2593], ["Sn", "4i", 0.464, 0, 0.7963], ["Bi", "2d", 0, 0.5, 0.5], ["Bi", "4i", 0.028, 0, 0.6965], ["Bi", "4i", 0.2972, 0, 0.9499]], "relaxed_in": "r²SCAN+rVV10", "starting_structure": "a calculated one from the Alexandria database"}, "values": {"formation_energy_with_its_atom_put_in_its_element_eV": null, "element_as": null, "change_of_net_moment_muB": null}, "ground_state": {"method": "r²SCAN+rVV10", "program": "dft", "energy_above_hull_meV_per_atom": 120, "magnetic_order": "none"}, "notes_on_the_results": {"notes": ["Its energy isn't settled. Of the 30 atoms over 5.4 Å away, it moves 11 by more than the 0.5 Å that is allowed. The largest such move is Bi's 1.41 Å, so the supercell may be too small for it, or the crystal unstable. The crystal itself has a lower form, into which the defect lets it relax. With the atom put back, the supercell of 48 atoms relaxes to 25 meV per atom under the crystal, or 1.20 eV in all. There Bi has moved furthest, by 1.42 Å, and to within 0.1 Å the space group is Pm. In a supercell of 48 atoms that repeats every 10.9 Å, the calculation gave 0.32 eV for the vacancy on In2, against fcc In (space group Fm-3m). The vacancy is set against the supercell relaxed without it, which lies 1.20 eV under the undistorted crystal. A lone vacancy's energy in this crystal may be very different, so nothing here counts as a value. A learned potential (PET-OMat) gave DFT its first guess.", "The remaining notes are on the crystal's structure and ground state.", "Started from a learned potential's guess instead, DFT relaxes the crystal into another form, with space group C2/m and 29.80 Å³ per atom, which is 14 meV per atom lower, and which the energy above the hull doesn't count."]}, "run_times": {"this_property": ["The learned potential PET-OMat, relaxations of a supercell with a vacancy (47 atoms, 3 defect positions): 97 s on 16 vCPUs (AMD EPYC).", "r²SCAN+rVV10 relaxation in a fixed cell, 4 runs (47 atoms, 16 k-points): from 78 s (9 steps) to 2.8 min (17 steps) on 16 vCPUs (AMD EPYC), summing to 8.0 min.", "r²SCAN+rVV10 relaxation in a fixed cell, 2 runs (47 atoms, 16 k-points): 8 s (13 steps) and 9 s (14 steps) on one H100 GPU.", "r²SCAN+rVV10 relaxation in a fixed cell, 2 runs (16 k-points): 1.8 min (47 atoms, 13 steps) and 1.8 min (48 atoms, 12 steps) on 16 vCPUs (AMD EPYC).", "r²SCAN+rVV10 single point, 2 runs: 4 s (12 atoms, 480 k-points) and 8 s (47 atoms, 120 k-points) on one H100 GPU.", "r²SCAN+rVV10 single point, 4 runs: from 23 s (12 atoms, 64 k-points) to 1.9 min (47 atoms, 16 k-points) on 4 vCPUs, summing to 5.3 min.", "r²SCAN+rVV10 single point (47 atoms, 120 k-points): 2.2 min on 16 vCPUs (AMD EPYC).", "r²SCAN+rVV10 single point, 2 runs (120 k-points): 2.7 min (47 atoms) and 2.8 min (48 atoms) on 16 vCPUs (AMD EPYC).", "Together these used 5.9 vCPU-hours and 30 s of an H100.", "Its runs, timed or not, include those on the perfect crystal, but not any shared ones behind its element's energy."]}}